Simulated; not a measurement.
{"formula": "CsK3ZnSb2", "space_group": "P6_3/mmc", "property": "effective masses", "method": {"name": "r²SCAN+rVV10 without spin–orbit coupling or phonons, as the bare bands' conductivity masses, averaged over each edge's carriers at 300 K", "program": "The DFT code and BoltzTraP2 26.3.1", "known_error": "In our tests against HSE06 with spin–orbit coupling, r²SCAN's mean masses were 8% off for the electrons of 12 semiconductors and 13% off for the holes of nine, which were mostly too light."}, "notes": ["A carrier's mass is the harmonic mean over directions.", "The distance to the next band is the least at one k-point, among the states within 0.1 eV of the edge.", "Spin–orbit coupling on its heavy atoms can change the masses markedly.", "The remaining notes are on the crystal's structure and ground state.", "The gap in r²SCAN+rVV10 is typically 20 to 30% too narrow, by our tests."], "caution": "Some of these results are doubtful; see the notes after them.", "values": {"electron_mass_mₑ": 0.42, "electron_masses_by_direction_mₑ": {"in the ab plane": 0.49, "along c": 0.33}, "electron_density_of_states_mass_mₑ": 0.43, "effective_density_of_conduction_states_at_300_K_per_cm3": 7.2e+18, "conduction_bottom_at": "Γ", "distance_to_the_next_conduction_band_eV": 0.38, "hole_mass_mₑ": 1.5, "hole_masses_by_direction_mₑ": {"in the ab plane": 9.4, "along c": 0.57}, "hole_density_of_states_mass_mₑ": 4.0, "effective_density_of_valence_states_at_300_K_per_cm3": 2e+20, "valence_top_at": "K", "distance_to_the_next_valence_band_eV": 0.0}, "structure": {"cell": {"a": 6.124, "c": 17.377}, "sites": [["Cs", "2b", 0, 0, 0.25], ["K", "2a", 0, 0, 0], ["K", "4f", "1/3", "2/3", 0.5953], ["Zn", "2c", "1/3", "2/3", 0.25], ["Sb", "4f", "1/3", "2/3", 0.1076]], "relaxed_in": "r²SCAN+rVV10", "starting_structure": "a calculated one, made by putting other elements into a structure from the Materials Project or the Crystallography Open Database and relaxing it with the learned potential PET-OMat"}, "ground_state": {"method": "r²SCAN+rVV10", "program": "dft", "energy_above_hull_meV_per_atom": 3, "magnetic_order": "none"}, "notes_on_the_results": {"notes": ["With spin–orbit coupling the valence top is at Γ, so the holes' masses may differ from these."]}, "run_times": {"this_property": ["r²SCAN+rVV10 single point with band energies, 6 runs (14 atoms, 32 k-points): from 6 s (bands at 16 k-points) to 53 s (bands at 320 k-points) on 16 vCPUs, summing to 2.3 min.", "BoltzTraP2, band interpolation and Boltzmann transport (14 atoms, 7 bands, 529 irreducible k-points): 16 s on 4 vCPUs (AMD EPYC).", "Together these used 38 vCPU-minutes."]}}